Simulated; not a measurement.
{"formula": "Eu2B5O9Br", "space_group": "Pnn2", "property": "surface energy and band edges", "of": {"face": "(0 1 0)", "terminations": ["half a plane of O, with Eu (out of EuB) at 0.50 Å, B (out of EuB) at 1.30 Å, half a plane of O at 1.76 Å and O at 2.18 Å beneath it as cut", "half a plane of O, with Eu (out of EuB) at 0.50 Å, 2 Br at 0.89 Å, B (out of EuB) at 1.30 Å, half a plane of O at 1.76 Å and O at 2.18 Å beneath it as cut"]}, "method": {"name": "r²SCAN on a slab", "program": "dft"}, "notes": ["The cut isn't flat, but goes round some atoms.", "The cut breaks 8.1 Eu–O (2.54 to 2.78 Å), 5.4 Eu–Br (3.01 to 3.10 Å) and 2.7 B–O (1.47 Å) bonds per nm², for the two new faces together.", "The slab's two sides differ, so its energy and stress are their means, and any pair of numbers is in the order of the terminations.", "The slab is bare and stoichiometric. A learned potential (PET-OMat) chose its cut.", "The remaining notes are on the crystal's structure and ground state.", "r²SCAN can make the volume of a compound of divalent Eu 5% too small.", "r²SCAN puts europium's filled 4f states too high, so the real gap may be much wider than r²SCAN's.", "r²SCAN can choose the wrong magnetic order, or give one to a crystal that really has none."], "caution": "Some of these results are doubtful; see the notes after them.", "values": {"mean_surface_energy_J_per_m2": null, "ionisation_energy_eV": null, "electron_affinity_eV": null}, "structure": {"cell": {"a": 11.377, "b": 11.508, "c": 6.48}, "sites": [["Eu", "4c", 0.0519, 0.2454, 0], ["Eu", "4c", 0.2376, 0.4665, 0.3444], ["B", "4c", 0.0015, 0.7502, 0.4687], ["B", "4c", 0.1734, 0.7248, 0.6963], ["B", "4c", 0.2006, 0.813, 0.3444], ["B", "4c", 0.2212, 0.2048, 0.5282], ["B", "4c", 0.2365, 0.0358, 0.3054], ["O", "4c", 0.0459, 0.715, 0.6533], ["O", "4c", 0.0725, 0.7924, 0.3158], ["O", "4c", 0.1158, 0.2622, 0.4249], ["O", "4c", 0.1799, 0.7535, 0.9143], ["O", "4c", 0.2125, 0.0763, 0.4977], ["O", "4c", 0.2282, 0.2214, 0.7479], ["O", "4c", 0.228, 0.8148, 0.5662], ["O", "4c", 0.2319, 0.9231, 0.244], ["O", "4c", 0.2318, 0.6122, 0.65], ["Br", "2a", 0, 0, 0.8669], ["Br", "2b", 0, 0.5, 0.1278]], "relaxed_in": "r²SCAN", "starting_structure": "a calculated one from the Materials Project", "slab": {"atoms": 136, "thickness_A": 23.0, "surface_cell": {"a": 6.48, "b": 11.38, "gamma": 90.0}}}, "ground_state": {"method": "r²SCAN", "program": "dft", "energy_above_hull_meV_per_atom": 0, "magnetic_order": "ferromagnetic"}, "notes_on_the_results": {"notes": ["As cut, the slab has an electric field inside, from a polar cut or from charge that passes between its sides, and it wasn't relaxed. Another termination of this face needn't have one. Such a field tilts a slab's levels, and makes its energy depend on its thickness. So its figures are unreliable, and none is given as a value."], "on_the_method": {"known_error": "None applies, since it gives no value."}}, "run_times": {"this_property": ["The learned potential PET-OMat, first guess at the structure, which DFT may not use (68 atoms): 13 s on 4 vCPUs (Intel Xeon).", "The learned potential PET-OMat, screening and relaxations of candidate slabs, 6 runs: from 10 s (at most 96 atoms) to 13 min (at most 200 atoms, 4 faces) on 16 vCPUs, summing to 29 min.", "r²SCAN single point, 19 runs (spin-polarised): from 37 s (68 atoms, 24 k-points) to 14 min (204 atoms, 8 k-points, cell with vacuum) on 16 vCPUs, summing to 99 min.", "r²SCAN single point, 9 runs (spin-polarised, cell with vacuum): from 11 min (136 atoms, 45 k-points) to 47 min (204 atoms, 36 k-points) on 32 vCPUs, summing to 3.9 h.", "r²SCAN relaxation in a fixed cell, 5 runs (spin-polarised, cell with vacuum): from 1.8 min (68 atoms, 6 k-points, 9 steps) to 17 min (136 atoms, 18 k-points, 6 steps) on 16 vCPUs, summing to 39 min.", "r²SCAN relaxation in a fixed cell, 2 runs (204 atoms, spin-polarised, cell with vacuum): 14 min (12 k-points, 5 steps) and 33 min (18 k-points, 8 steps) on 32 vCPUs (Intel Xeon).", "r²SCAN single point with band energies, 2 runs (204 atoms, spin-polarised, cell with vacuum): 29 min (25 k-points, bands at 12 k-points) and 38 min (36 k-points, bands at 17 k-points) on 32 vCPUs (Intel Xeon).", "r²SCAN single point with band energies (68 atoms, 8 k-points, bands at 1 k-point, spin-polarised): 30 s on 16 vCPUs (Intel Xeon).", "HSE06 single point, 2 runs (8 k-points, spin-polarised): 66 s (68 atoms) and 60 min (136 atoms, cell with vacuum) on 32 vCPUs.", "Together these used 264 vCPU-hours.", "These runs were for 7 cuts of its faces together."]}}